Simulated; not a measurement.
{"material": "amorphous SiO₂/largely crystalline HfO₂ with an oxide layer of Mo, at 10.9×10¹⁴ cations/cm²", "family": "thinner and thicker dipole layers between amorphous silica and largely crystalline hafnia", "design": {"dopant": "Mo", "codopant": null, "share": 50, "cations": 12}, "added_cations_1e14_per_cm2": {"Mo": 10.88}, "method": "Learned potentials made this structure. NEP89 quenched the two films, and PET-MAD relaxed them, and then, with every mass set to 25 u, melted the middle of the stack at 5000 K, held it at 3200 K for 4.5 ps, cooled it to 1400 K in 9 ps and then to 100 K, and relaxed it. r²SCAN at 500 eV (PAW, Γ point, dipole correction) then relaxed it for up to 12 steps, towards 0.12 eV/Å. Atoms tagged 0 stayed where the potentials put them, and those tagged 2 moved as one body. The undoped stacks' and crystalline oxides' values were calculated beforehand in the DFT code, with the same PAW files. A threshold shift is the vacuum step of a blank, which is the same stack with a layer of HfO₂, less this stack's. The blank's layer has as many cations as this one. What HSE06 adds to the blank is taken from a blank with eight. No cell was tested for whether bonds still join the silica to the hafnia.", "check_against_measurements": "At this dose the method failed its check. With La, Al and Y, mean shifts from the blank were 0.37 V off, where predicting no shift gives 0.29, though the three came out in the measured order. From the stack with no layer, which wasn't the check's zero, they were 0.20 V off. The measured values were interpolated or scaled from other doses, and the other elements and quantities are unchecked at this one. No measured shift was compared for Mo.", "limits": "There is no silicon channel, gate metal or fixed charge, and the layer was put at the interface by hand. The potentials have no explicit long-range electrostatics. PET-MAD's energies favour large dipoles more than r²SCAN's do, so it probably exaggerates differences between layers. The slab's free faces can set its gap. The melt's height is fixed by an assumed volume for each oxide, which the added thickness mostly repeats.", "note": "This is one small glass. Its step scatters from glass to glass by 0.6 to 1.2 V, depending on the layer, so only the mean of many is a prediction. A state's shares are as the DFT code divides it among the atoms, and another division would give other shares.", "zero_of_the_shifts": "The blank only adds HfO₂ to HfO₂, which should shift nothing, yet its vacuum step lies 0.41 ± 0.05 V from that of the stack with no layer, for an unknown cause. So the zero of these shifts is unsure by about that much, and those from the blank were mostly more negative than the measured ones.", "threshold_shift_of_all_cells_V": {"mean": -0.455, "standard_error": 0.092, "cells": 126, "mean_from_the_stack_with_no_layer": -0.041}, "r2SCAN": {"vacuum_step_hafnia_less_silica_eV": -0.699, "slab_gap_eV": 1.356, "highest_filled_state_shares": {"O": 0.95, "Si": 0.0, "Hf": 0.04, "Mo": 0.0}, "lowest_empty_state_shares": {"O": 0.36, "Si": 0.01, "Hf": 0.0, "Mo": 0.63}, "threshold_shift_V": -1.049, "largest_force_left_eV_per_angstrom": 0.209, "dopants": {"Mo": {"effective_coordination_number": 4.05, "oxygen_bond_angstrom": 1.796, "share_of_its_oxygens_on_Si": 0.09, "share_of_its_oxygens_on_Hf": 0.33}}, "Si_O_Si_bridges": 46, "oxygens_on_one_Si": 4, "O_O_bonds": 0}, "structure_from_the_learned_potentials": {"cell_angstrom": [10.5, 10.5, 33.0], "elements": "O Si O O O Si Si Si Si O O Si O O O O Si O O O O O O Si O Si O O O O O Si O O O O Si O O Si O O Si O Si Si O O O Si Si Si Si O Si Si O Si O O O Si Si O O O O O O O O O O Hf O O O Hf Hf Hf O O O Hf O O O O Hf Hf Hf Hf O Hf Hf O O O O O Hf Hf O O O Hf Hf Hf O O O O O O O Hf O O O O O O O Hf O O Hf Hf Hf O O Hf O O O O Hf O O O O O O Hf O Mo O Mo O O O O O O O Mo O O O O O Mo O Mo O O Mo Mo O O Mo O O O O O O O O Mo O Mo O O O O O Mo O Mo O O", "tags": "100111011111110000011000110101110111101010111000010100011101000001110001222211122121211111112122112221212221222211121112211212122111221122112212111111111111111111111111111111111111111111111111", "positions_angstrom": [[4.358, 9.595, 11.909], [4.524, 10.298, 5.841], [1.972, 4.996, 6.387], [3.315, 0.101, 9.762], [3.92, 3.863, 12.913], [4.536, 2.757, 11.914], [3.104, 3.962, 6.958], [2.169, 6.621, 12.706], [5.709, 9.064, 11.171], [1.042, 8.737, 10.021], [9.688, 1.103, 15.096], [0.79, 9.156, 11.574], [3.494, 1.573, 12.022], [7.602, 3.099, 10.713], [4.598, 0.019, 7.479], [3.506, 0.895, 5.178], [0.924, 6.164, 6.852], [7.426, 4.479, 6.234], [9.435, 8.549, 8.551], [3.765, 6.526, 12.722], [7.008, 9.934, 11.515], [1.912, 10.171, 6.783], [0.801, 6.593, 8.422], [9.848, 1.529, 6.186], [1.775, 6.156, 14.213], [10.433, 5.606, 11.569], [3.828, 8.836, 5.617], [8.581, 1.248, 12.226], [4.62, 3.964, 6.29], [3.795, 6.081, 17.662], [4.971, 5.771, 10.232], [0.034, 7.658, 9.36], [3.237, 8.404, 8.136], [5.972, 2.2, 12.406], [9.935, 6.858, 10.647], [6.006, 5.316, 12.744], [3.221, 0.152, 11.384], [7.57, 10.186, 7.434], [9.836, 4.297, 10.874], [2.565, 8.672, 6.661], [1.693, 10.445, 11.853], [9.697, 3.078, 6.592], [7.555, 2.492, 12.222], [6.145, 7.621, 11.67], [6.169, 6.08, 11.304], [2.15, 1.126, 6.061], [9.974, 0.565, 7.499], [9.91, 5.659, 6.468], [6.497, 2.114, 6.822], [4.7, 4.454, 9.336], [7.138, 0.727, 6.251], [8.528, 10.425, 11.328], [8.919, 4.444, 6.94], [8.658, 4.427, 8.559], [4.135, 9.626, 8.764], [8.389, 4.369, 10.126], [5.41, 9.049, 9.572], [4.529, 5.261, 13.435], [6.092, 4.233, 8.436], [1.477, 8.043, 12.515], [2.488, 2.455, 6.957], [8.942, 10.105, 8.317], [6.124, 3.7, 6.893], [1.508, 7.546, 6.178], [8.492, 1.073, 5.406], [9.99, 5.66, 13.151], [8.746, 0.27, 9.765], [1.557, 5.603, 11.598], [3.309, 4.565, 8.423], [6.03, 0.002, 5.305], [0.724, 1.404, 5.328], [4.57, 3.222, 10.364], [3.562, 2.793, 26.004], [5.312, 3.91, 26.285], [0.066, 5.32, 25.803], [5.306, 5.281, 27.754], [1.782, 6.733, 23.818], [6.89, 0.142, 23.647], [7.136, 5.386, 23.655], [7.065, 1.327, 27.395], [7.063, 0.07, 25.813], [1.266, 5.607, 19.567], [1.811, 0.03, 27.767], [5.23, 2.873, 22.525], [7.06, 8.044, 25.996], [5.254, 9.504, 24.201], [8.785, 1.385, 23.264], [9.222, 10.024, 19.599], [1.916, 8.25, 22.358], [3.598, 0.269, 23.741], [0.102, 5.443, 23.702], [1.927, 2.866, 22.461], [3.551, 5.321, 25.804], [8.871, 2.965, 22.014], [8.816, 3.908, 26.288], [8.809, 5.283, 27.755], [1.851, 9.392, 24.09], [5.366, 6.574, 23.434], [8.818, 0.031, 27.765], [5.313, 0.031, 27.768], [5.31, 9.161, 26.295], [3.536, 5.627, 23.696], [3.559, 0.069, 25.811], [3.604, 1.58, 22.101], [0.065, 2.794, 26.006], [3.556, 6.572, 27.389], [1.813, 3.911, 26.292], [0.003, 0.254, 23.677], [0.064, 0.071, 25.807], [0.059, 8.045, 25.999], [5.316, 2.474, 27.815], [1.805, 7.724, 27.818], [8.842, 4.146, 24.102], [8.797, 9.468, 24.193], [8.664, 2.075, 20.19], [3.564, 1.324, 27.395], [9.074, 7.736, 20.418], [7.218, 6.633, 21.925], [0.457, 1.24, 21.658], [1.815, 2.473, 27.822], [5.31, 7.721, 27.817], [3.476, 9.597, 22.051], [0.897, 0.946, 18.849], [7.058, 6.574, 27.384], [7.077, 3.836, 22.235], [7.055, 5.32, 25.799], [4.933, 0.032, 20.697], [8.811, 9.162, 26.291], [0.065, 1.322, 27.395], [0.137, 3.883, 22.323], [9.565, 6.518, 15.691], [8.714, 8.132, 22.473], [7.067, 2.795, 26.001], [8.806, 7.724, 27.816], [6.204, 1.101, 21.864], [1.805, 4.189, 24.176], [1.808, 9.162, 26.292], [3.558, 8.044, 26.005], [3.552, 4.139, 22.382], [5.272, 1.544, 24.085], [1.809, 5.282, 27.766], [8.814, 2.474, 27.822], [10.477, 9.268, 22.297], [0.059, 6.576, 27.389], [9.5, 9.318, 17.107], [10.373, 10.112, 15.685], [6.79, 3.464, 18.78], [10.23, 6.054, 20.094], [4.29, 5.283, 15.039], [1.722, 1.428, 23.893], [5.266, 5.794, 20.377], [1.451, 9.147, 20.261], [9.214, 4.685, 20.384], [7.563, 5.668, 10.626], [7.323, 4.03, 15.99], [3.053, 6.21, 16.182], [9.976, 3.76, 15.258], [3.605, 0.787, 19.417], [8.873, 6.655, 23.847], [7.0, 1.47, 14.765], [6.668, 9.731, 16.385], [0.096, 5.442, 14.96], [7.202, 8.098, 18.374], [7.497, 1.956, 18.785], [7.132, 9.244, 22.242], [9.701, 6.773, 18.336], [0.384, 0.061, 20.188], [3.429, 2.617, 19.421], [9.714, 9.434, 11.811], [4.87, 3.073, 20.354], [8.821, 8.364, 18.612], [4.168, 10.455, 15.132], [1.997, 3.089, 20.377], [6.422, 0.596, 19.291], [5.289, 8.534, 20.41], [1.924, 7.799, 16.534], [8.352, 1.898, 17.134], [1.644, 10.36, 16.072], [3.953, 9.348, 17.702], [5.801, 0.561, 15.816], [0.238, 6.646, 21.866], [3.191, 9.173, 16.222], [4.033, 7.783, 15.374], [8.095, 3.357, 13.492], [1.458, 5.225, 16.341], [3.36, 3.293, 17.871], [5.534, 1.635, 17.116], [8.266, 2.835, 15.326], [10.281, 9.003, 14.435], [5.4, 7.066, 21.44], [3.492, 6.956, 21.97], [5.371, 4.21, 24.178]]}, "structure_after_r2SCAN": {"cell_angstrom": [10.5, 10.5, 33.0], "elements": "O Si O O O Si Si Si Si O O Si O O O O Si O O O O O O Si O Si O O O O O Si O O O O Si O O Si O O Si O Si Si O O O Si Si Si Si O Si Si O Si O O O Si Si O O O O O O O O O O Hf O O O Hf Hf Hf O O O Hf O O O O Hf Hf Hf Hf O Hf Hf O O O O O Hf Hf O O O Hf Hf Hf O O O O O O O Hf O O O O O O O Hf O O Hf Hf Hf O O Hf O O O O Hf O O O O O O Hf O Mo O Mo O O O O O O O Mo O O O O O Mo O Mo O O Mo Mo O O Mo O O O O O O O O Mo O Mo O O O O O Mo O Mo O O", "tags": "100111011111110000011000110101110111101010111000010100011101000001110001222211122121211111112122112221212221222211121112211212122111221122112212111111111111111111111111111111111111111111111111", "positions_angstrom": [[4.369, 9.652, 11.91], [4.524, 10.298, 5.841], [1.972, 4.996, 6.387], [3.314, 0.113, 9.75], [3.906, 3.911, 12.946], [4.517, 2.806, 11.934], [3.104, 3.962, 6.958], [2.119, 6.677, 12.738], [5.713, 9.102, 11.174], [1.053, 8.705, 10.05], [9.171, 1.275, 15.12], [0.781, 9.186, 11.579], [3.464, 1.625, 11.997], [7.58, 3.146, 10.745], [4.598, 0.019, 7.479], [3.506, 0.895, 5.178], [0.924, 6.164, 6.852], [7.426, 4.479, 6.234], [9.435, 8.549, 8.551], [3.719, 6.594, 12.704], [7.011, 9.975, 11.5], [1.912, 10.171, 6.783], [0.801, 6.593, 8.422], [9.848, 1.529, 6.186], [1.748, 6.168, 14.222], [10.39, 5.641, 11.612], [3.828, 8.836, 5.617], [8.553, 1.301, 12.242], [4.62, 3.964, 6.29], [3.763, 6.198, 17.641], [4.963, 5.823, 10.198], [0.027, 7.652, 9.371], [3.237, 8.404, 8.136], [5.943, 2.208, 12.41], [9.897, 6.881, 10.66], [5.962, 5.363, 12.718], [3.224, 0.192, 11.371], [7.57, 10.186, 7.434], [9.813, 4.332, 10.896], [2.565, 8.672, 6.661], [1.702, 10.462, 11.836], [9.697, 3.078, 6.592], [7.521, 2.542, 12.255], [6.138, 7.658, 11.67], [6.151, 6.123, 11.282], [2.15, 1.126, 6.061], [9.974, 0.565, 7.499], [9.91, 5.659, 6.468], [6.497, 2.114, 6.822], [4.702, 4.484, 9.331], [7.138, 0.727, 6.251], [8.523, 10.483, 11.327], [8.919, 4.444, 6.94], [8.658, 4.427, 8.559], [4.135, 9.626, 8.764], [8.376, 4.395, 10.129], [5.409, 9.063, 9.576], [4.493, 5.339, 13.428], [6.092, 4.233, 8.436], [1.386, 8.098, 12.606], [2.488, 2.455, 6.957], [8.942, 10.105, 8.317], [6.124, 3.7, 6.893], [1.508, 7.546, 6.178], [8.492, 1.073, 5.406], [9.952, 5.666, 13.198], [8.751, 0.295, 9.757], [1.512, 5.676, 11.616], [3.309, 4.565, 8.423], [6.03, 0.002, 5.305], [0.724, 1.404, 5.328], [4.579, 3.282, 10.391], [3.069, 3.592, 26.271], [4.819, 4.708, 26.552], [-0.428, 6.118, 26.071], [4.812, 6.079, 28.021], [1.282, 7.515, 24.091], [6.417, 0.965, 23.941], [6.622, 6.183, 23.932], [6.572, 2.125, 27.662], [6.569, 0.868, 26.08], [0.64, 6.031, 19.749], [1.318, 0.829, 28.034], [4.722, 3.642, 22.797], [6.566, 8.842, 26.263], [4.822, 10.288, 24.47], [8.37, 2.158, 23.486], [8.937, 10.763, 19.665], [1.484, 8.997, 22.624], [3.133, 1.018, 24.003], [-0.385, 6.203, 23.948], [1.441, 3.608, 22.698], [3.057, 6.119, 26.071], [8.329, 3.775, 22.301], [8.322, 4.707, 26.555], [8.316, 6.082, 28.022], [1.374, 10.183, 24.335], [4.82, 7.33, 23.691], [8.324, 0.829, 28.032], [4.819, 0.83, 28.035], [4.816, 9.96, 26.562], [3.015, 6.357, 23.974], [3.066, 0.868, 26.078], [3.096, 2.363, 22.479], [-0.429, 3.592, 26.273], [3.062, 7.37, 27.656], [1.319, 4.709, 26.559], [-0.452, 0.986, 23.927], [-0.429, 0.87, 26.074], [-0.435, 8.844, 26.266], [4.823, 3.272, 28.082], [1.311, 8.522, 28.086], [8.344, 4.933, 24.345], [8.241, 10.241, 24.421], [8.326, 2.845, 20.422], [3.07, 2.123, 27.662], [8.6, 8.491, 20.68], [6.675, 7.434, 22.219], [0.127, 1.822, 21.867], [1.322, 3.272, 28.089], [4.817, 8.52, 28.084], [3.15, 10.266, 22.374], [0.789, 1.555, 19.143], [6.564, 7.372, 27.651], [6.553, 4.647, 22.527], [6.562, 6.118, 26.067], [4.859, 0.516, 21.039], [8.317, 9.96, 26.558], [-0.429, 2.121, 27.662], [-0.37, 4.61, 22.562], [9.671, 6.654, 15.77], [8.149, 8.942, 22.703], [6.573, 3.593, 26.268], [8.312, 8.522, 28.083], [5.797, 1.934, 22.156], [1.304, 4.97, 24.431], [1.315, 9.96, 26.559], [3.064, 8.843, 26.272], [3.044, 4.901, 22.63], [4.825, 2.321, 24.371], [1.316, 6.08, 28.033], [8.32, 3.273, 28.089], [9.988, 9.943, 22.565], [-0.435, 7.374, 27.656], [9.152, 9.761, 17.251], [9.81, 10.238, 15.608], [6.303, 3.797, 18.824], [9.734, 6.703, 20.379], [4.27, 5.423, 15.032], [1.17, 2.211, 24.163], [4.806, 6.294, 20.711], [1.07, 9.728, 20.57], [8.555, 5.485, 20.736], [7.544, 5.701, 10.603], [7.199, 4.558, 15.928], [2.994, 6.31, 16.177], [9.778, 3.871, 15.403], [3.442, 1.242, 19.876], [8.408, 7.442, 24.038], [6.461, 2.041, 15.04], [6.445, 9.927, 16.108], [0.065, 5.47, 15.024], [6.779, 8.899, 18.574], [7.27, 2.455, 18.998], [6.586, 10.119, 22.369], [9.208, 7.415, 18.609], [0.088, 0.698, 20.414], [3.068, 3.053, 19.76], [9.72, 9.506, 11.806], [4.453, 3.727, 20.62], [8.409, 9.04, 18.862], [3.798, 10.607, 15.133], [1.614, 3.672, 20.62], [6.278, 1.09, 19.596], [4.881, 9.04, 20.551], [1.729, 7.777, 16.544], [8.052, 2.376, 17.275], [1.149, 10.279, 15.712], [3.346, 9.655, 17.685], [5.406, 0.745, 15.857], [-0.137, 7.311, 22.051], [2.774, 9.296, 16.155], [3.83, 7.958, 15.418], [7.98, 3.425, 13.544], [1.467, 5.194, 16.318], [3.069, 3.553, 18.147], [5.082, 1.471, 17.35], [7.954, 3.154, 15.446], [9.353, 9.107, 14.458], [4.834, 7.65, 21.67], [2.959, 7.606, 22.167], [4.855, 4.991, 24.451]]}, "run_times": ["melt and quench of 2 cells with the learned potential PET-MAD, 64 runs (192 atoms): 2,609 to 7,186 s each on 4 vCPUs (AMD EPYC, Intel Xeon).", "r²SCAN relaxation, 127 runs (192 atoms): 134 to 1,825 s each on 16 vCPUs (AMD EPYC, Intel Xeon).", "HSE06 single point, 4 runs (192 atoms): 673 to 874 s each on 16 vCPUs (AMD EPYC)."]}